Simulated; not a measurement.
{"formula": "Pr4O4Se3", "space_group": "Amm2", "property": "band gap", "method": {"name": "HSE06, without phonons or spin–orbit coupling", "program": "our DFT code", "known_error": "In our tests on six semiconductors with 4f electrons in the core, HSE06's gap was narrower than the measured one, mostly an edge of absorption, by 0.35 eV on average and by up to 0.6."}, "notes": ["HSE06's band edges were sought on its k-mesh, at points where the ground state's bands lie at or near their edges, and where its own levels pointed to a narrower gap. So a place that symmetry doesn't fix is usually taken from those bands, and is only rough.", "Real 4f levels can lie within the gap, and absorb light below it.", "Coordinates of k are in the reciprocal axes of the conventional cell.", "The remaining notes are on the crystal's structure and ground state.", "Pr is calculated as trivalent, with its 4f electrons held in the core, so their moment and levels are left out. Its PAW file is pslibrary's, regenerated with an added f projector that was set by agreement with VASP."], "structure": {"cell": {"a": 8.551, "b": 4.058, "c": 13.087}, "sites": [["Pr", "2a", 0, 0, 0], ["Pr", "2b", 0.5, 0, 0.0171], ["Pr", "4c", 0.2366, 0, 0.6838], ["O", "2a", 0, 0, 0.5878], ["O", "2b", 0.5, 0, 0.6154], ["O", "4c", 0.2438, 0, 0.0878], ["Se", "2a", 0, 0, 0.3116], ["Se", "4c", 0.3549, 0, 0.3556]], "relaxed_in": "r²SCAN", "starting_structure": "a measured one from the Crystallography Open Database"}, "values": {"band_gap_eV": 2.23, "gap_type": "indirect", "valence_top_at": "near k = (0.5, 0.39, 0.94)", "conduction_bottom_at": "zone-boundary point k = (0.5, 0, 0)", "least_direct_gap_eV": 2.27, "least_direct_gap_at": "zone-boundary point k = (0.5, 0, 0)"}, "measured": ["The measured optical gap is about 1.9 eV, at an unstated temperature, by diffuse reflectance, taken here to be of the form with space group Amm2 (Strobel et al., Inorganic Chemistry, 2008). The calculation holds the 4f electrons of Pr in the core, and so leaves out their levels, which may set a measured gap.", "A measured optical gap includes the effect of vibrations, which usually narrow it, by as much as 1 eV in the widest gaps. The exciton's binding lowers it too, and only some calculations include that. It can lie above a calculated one where the gap is indirect or forbidden, or where it is read from a Tauc plot, which depends on the kind of transition that is assumed.", "Measured: band gap 1.87 eV (diffuse reflectance)."], "ground_state": {"method": "r²SCAN", "program": "our DFT code", "energy_above_hull_meV_per_atom": 0, "band_gap_eV": 1.77, "magnetic_order_without_4f_moments": "none"}, "run_times": {"this_property": ["Our DFT code, HSE06 single point with band energies (11 atoms, 48 k-points, bands at 2 k-points): 76 s on 16 vCPUs (AMD EPYC)."]}}